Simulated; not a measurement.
{"formula": "Sc2MgFeC", "space_group": "P4/mmm", "property": "optical response and colour of a metal", "method": {"name": "r²SCAN", "program": "dft", "known_error": "In our tests on 21 metals, its reflectance near 633 nm missed the measured one by 4 percentage points in the median, but by 19 to 28 in copper, TiN and AuAl₂, and in an earlier test by 38 in VN."}, "notes": ["The spectrum is that of independent particles, without local fields or spin–orbit coupling. The free electrons' damping isn't calculated, but taken as 0.1 eV. The transitions between bands are smeared by 0.1 eV, and their lifetimes, which would smooth peaks and dips, are left out.", "A reflectance is a flat surface's at normal incidence, and the colour is that of its mirror reflection in daylight. They and ε are means over polarisations. The film is free-standing and has that mean ε, and the sunlight is AM1.5G. The sphere is far smaller than the wavelength, and a value for a range is a mean over photon energy.", "These are the figures of the magnetic order that is given, and can change much with that order. The plasma energy and colour can be far off if the moments are false.", "The lowest plasmon is taken as the first energy at which ε₁ rises through zero with an ε₂ under 2, or under 5 if that zero is sharp. The strongest peak of energy loss can lie far higher. Over 8 eV ε₁ often grazes zero, so the plasmon can be many eV wide, and another zero could have counted. Its energy hasn't been tested against measurement.", "The remaining notes are on the crystal's structure and ground state.", "r²SCAN puts the magnetic metals Cr, Fe and Co too low in energy beside many of their compounds, so one that has been made can seem unstable, most of all where that element is among its competing phases.", "r²SCAN can give a metal moments that are too large, or that the real one lacks, and can choose the wrong order."], "values": {"unscreened_plasma_energy_of_free_electrons_eV": 2.14, "least_unscreened_plasma_energy_over_polarisations_eV": 2.03, "polarisation_of_plasmon_and_onset": "none, as they are those of the mean ε", "lowest_plasmon_eV": 14.19, "interband_onset_eV": null, "reflectance_percent": {"450 nm": 46, "550 nm": 44, "633 nm": 49, "650 nm": 48}, "permittivity_at_633_nm": {"ε1": 2.5, "ε2": 17}, "interband_ε2": {"0.5 eV": 57, "0.75 eV": 52, "1 eV": 25, "1.25 eV": 15, "1.5 eV": 16, "2 eV": 16, "3 eV": 11, "5 eV": 6.1}, "colour_CIELAB": {"L*": 73, "a*": 4, "b*": 0, "C*": 4}, "sunlight_absorbed_by_an_opaque_piece_percent": 49, "daylight_through_a_10_nm_film_percent": 31, "width_of_hyperbolic_range_eV": 0.0, "absorption_of_a_small_sphere_in_water_um2_per_um3": {"400 to 700 nm": 18, "700 to 1350 nm": 7.3}, "mean_interband_ε2_from_800_to_2500_nm": 32}, "structure": {"cell": {"a": 4.661, "c": 3.748}, "sites": [["Sc", "2e", 0, 0.5, 0.5], ["Mg", "1a", 0, 0, 0], ["Fe", "1c", 0.5, 0.5, 0], ["C", "1d", 0.5, 0.5, 0.5]], "relaxed_in": "r²SCAN", "starting_structure": "a calculated one from the Alexandria database"}, "ground_state": {"method": "r²SCAN", "program": "dft", "energy_above_hull_meV_per_atom": 96, "magnetic_order": "antiferromagnetic"}, "notes_on_the_results": {"notes": ["The free electrons' plasma energy is 2.14 eV (2.2 across c and 2.0 along c). The mean ε₁ first rises through zero at 0.23 eV, but with an ε₂ of 79 that is too damped to count as a plasmon. The lowest zero that is sharp, or has little loss, is the plasmon at 14.19 eV. By axis, the lowest plasmons are: none under 8 eV (a zero at 0.27 eV is too damped) across c and 4.97 eV (a zero at 0.19 eV is too damped) along c.", "Up to 8 eV, the mean ε₂ of the transitions between bands has local peaks of 64 at 0.6 eV and 7.5 at 5.8 eV. It is already over 1 at 0.3 eV, the lowest energy that is looked at, so no onset is given. A clear window, in which it stays under 1 just above the plasmon, is looked for only where the plasmon lies under 5 eV.", "Between 0.5 and 5 eV, a small sphere of it in water absorbs with its most prominent peak at 4.80 eV, where its cross-section for each volume is 69 μm² per μm³ and ε is −1.6 + 4.4i for the polarisation that absorbs most. The sphere's plasmon needs ε₁ near −3.5 and a small ε₂.", "From 2.70 eV to 4.96 eV, ε₁ is negative for one polarisation and positive for another, and that is the widest of several such stretches. But to count as hyperbolic it has to be larger in size than ε₂ in both, and no such range is 0.05 eV wide. Within that stretch it comes nearest at 3.64 eV, where ε is 2.3 + 8.5i across c and −2.6 + 6.8i along c."]}, "run_times": {"this_property": ["r²SCAN single point with independent-particle optics (10 atoms, 768 k-points, 384-point k-mesh for the optics, 132 bands, k·p interpolation between the k-points, spin-polarised): 53 s on 16 vCPUs (AMD EPYC)."]}}